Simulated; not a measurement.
{"formula": "Rb2LiIrF6", "space_group": "Fm-3m", "property": "band gap", "method": {"name": "HSE06, without phonons or spin–orbit coupling, but for the values that name the coupling", "program": "dft", "known_error": "We have no test on such crystals, and in our tests on nine compounds of Pd, Pt or Ir without moments, none an oxide, fluoride or chloride, HSE06 missed the measured gap by 0.3 eV on average, either way."}, "notes": ["If this gap lies between the filled and the empty d levels of Ir, excitations within that shell can absorb light far below it.", "The change that spin–orbit coupling makes to the gap is from HSE06 made self-consistent with it."], "values": {"band_gap_eV": 4.52, "gap_type": "direct", "valence_top_at": "X", "conduction_bottom_at": "X", "least_direct_gap_eV": 4.52, "band_gap_with_spin_orbit_eV": 4.24, "least_direct_gap_with_spin_orbit_eV": 4.24}, "structure": {"cell": {"a": 8.245}, "sites": [["Rb", "8c", 0.25, 0.25, 0.25], ["Li", "4a", 0, 0, 0], ["Ir", "4b", 0.5, 0.5, 0.5], ["F", "24e", 0.2544, 0, 0]], "relaxed_in": "r²SCAN", "starting_structure": "a calculated one from the Materials Project"}, "ground_state": {"method": "r²SCAN", "program": "dft", "energy_above_hull_meV_per_atom": 8, "band_gap_eV": 2.86, "band_gap_with_spin_orbit_eV": 2.59, "magnetic_order": "none"}, "notes_on_the_results": {"notes": ["The valence bands are as high at W, to within 0.01 eV."]}, "run_times": {"this_property": ["HSE06 single point with band energies, 2 runs (10 atoms): 7 s (3×3×3 k-mesh, bands at 2 k-points) and 9 s (4×4×4 k-mesh, bands at 1 k-point) on 16 vCPUs (Intel Xeon).", "HSE06+SOC single point with band energies (10 atoms, 3×3×3 k-mesh, bands at 2 k-points): 34 s on 16 vCPUs (Intel Xeon).", "Together these used 13 vCPU-minutes."]}}